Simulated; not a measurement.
{"formula": "HgIn2PaI6", "space_group": "R3", "property": "Bader charges", "method": {"name": "r²SCAN+rVV10, with Bader's analysis of the density", "program": "our DFT code", "known_error": "In our tests on over 100 crystals, our DFT code's and VASP's mean charges of an element differed by 0.01 e in the median, and by about 0.3 e at most, in perchlorates, where our DFT code's match a calculation with all the electrons."}, "notes": ["A Bader charge is not an oxidation state: in a salt it's usually smaller, and in an alloy it also counts how the atoms share the space.", "Our own script averages the atoms' charges, and gives any maximum of the density on a bond between two like atoms of a non-metal or metalloid to those atoms.", "The values leave out spin–orbit coupling.", "The remaining notes are on the crystal's structure and ground state.", "Few compounds of Pa have been made, so a missing competing phase is likelier than usual.", "A partly filled 5f shell has several states in r²SCAN, and a calculation can end in one that is up to 0.1 eV per atom above the lowest, with another gap and another ranking of the magnetic orders.", "r²SCAN puts the filled 5f levels of protactinium too high and the empty ones too low, so the real gap may be much wider than r²SCAN's, as it was by 1.5 to 2 eV in our tests of three dioxides.", "With spin–orbit coupling a gap in r²SCAN+rVV10 is usually too narrow, so it needn't be nearer the real one than the gap without.", "r²SCAN+rVV10 can choose the wrong magnetic order, or give one to a crystal that really has none."], "caution": "The crystal's structure or ground state is in some doubt; see the notes after the results.", "structure": {"cell": {"a": 8.22, "c": 23.774}, "sites": [["Hg", "3a", 0, 0, 0], ["In", "3a", 0, 0, 0.1405], ["In", "3a", 0, 0, 0.6695], ["Pa", "3a", 0, 0, 0.4989], ["I", "9b", 0.0508, 0.3208, 0.4248], ["I", "9b", 0.0535, 0.7159, 0.2373]], "relaxed_in": "r²SCAN+rVV10", "starting_structure": "a calculated one from the Alexandria database"}, "values": {"mean_charges_e": {"Hg": -0.02, "In": 0.66, "Pa": 2.08, "I": -0.56}, "mean_basin_volumes_Å3": {"Hg": 45.9, "In": 31.1, "Pa": 22.4, "I": 52.0}}, "ground_state": {"method": "r²SCAN+rVV10", "program": "our DFT code", "energy_above_hull_meV_per_atom": 91, "magnetic_order": "ferromagnetic", "kind_of_order_is_decided_in_this_method": false}, "notes_on_the_results": {"notes": ["The basins leave out 5% of the cell, where the density is under 0.001 electrons per bohr³.", "The remaining notes are on the crystal's structure and ground state.", "The ground state's moments on protactinium are the spins alone, without the orbital moments that spin–orbit coupling brings. The real moments on protactinium, and their order, may be quite different, or they may vanish.", "The magnetic order is undecided, since the lowest states are too close to rank with confidence. The spins lie 8.2 Å or more apart and hardly couple, so they would be paramagnetic at all but the lowest temperatures."]}, "run_times": {"this_property": ["Our DFT code, r²SCAN+rVV10 single point with Bader charges (10 atoms, 128 k-points, spin-polarised): 1.9 min on 16 vCPUs (Intel Xeon)."]}}